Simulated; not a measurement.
{"formula": "AgIrS2", "space_group": "P2_1/m", "property": "large polarons", "method": {"name": "r²SCAN, by Fröhlich's model and Feynman's solution of it, from the band masses, the Born charges and the vibrations at Γ", "program": "dft", "known_error": "In our tests on six simple semiconductors and halides, the electrons' coupling lay within 20% of the value that follows from measurements in five (listed by Devreese, arXiv:cond-mat/0004497) and was half of it in CuCl (whose measured phonon we took from memory), and holes, edges of d or f bands and compounds of Pb, Bi or Po weren't tested."}, "notes": ["Spin–orbit coupling is left out. Where an edge is made of the levels of Ir, other than s levels, it can change that carrier's mass severalfold, and the other values change with the mass.", "Masses are in electron masses, at the polar phonons' energy from each band edge, and α is the Fröhlich coupling. The model leaves out short-range forces, which can trap a carrier whatever its α.", "Here k is in the reciprocal vectors of the cell that is given.", "The remaining notes are on the crystal's structure and ground state.", "r²SCAN puts Cu's and Ag's filled d levels too high, so such a compound's gap is typically 0.6 to 1.1 eV too narrow, and can close."], "caution": "Some of these results are doubtful; see the notes after them.", "structure": {"cell": {"a": 6.188, "b": 3.571, "c": 7.393, "beta": 106.18}, "sites": [["Ag", "2e", 0.2234, 0.25, 0.0012], ["Ir", "2e", 0.7499, 0.25, 0.4969], ["S", "2e", 0.1352, 0.25, 0.6661], ["S", "2e", 0.3588, 0.25, 0.3362]], "relaxed_in": "r²SCAN", "starting_structure": "a calculated one from the Alexandria database"}, "values": {"electron_frohlich_coupling": null, "electron_polaron_binding_meV": null, "electron_polaron_mass_m_e": null, "hole_frohlich_coupling": null, "hole_polaron_binding_meV": null, "hole_polaron_mass_m_e": null, "mean_longitudinal_polar_phonon_meV": 24}, "ground_state": {"method": "r²SCAN", "program": "dft", "energy_above_hull_meV_per_atom": 0, "magnetic_order": "none"}, "notes_on_the_results": {"notes": ["ε∞ is 10.93 and ε₀ is 11.1, and 1/ε∞ − 1/ε₀, as a mean over directions, is 0.00179. The longitudinal polar modes that screen most lie between 21 and 44 meV.", "Electrons, at a point near k = (0.31, 0.31, −0.4): the conductivity mass is 0.33, and α uses ⟨√m⟩² = 0.34. Summed over the polar modes, α is 0.03, and with a mean phonon of 24 meV the length √(ħ/2mω) is 21.4 Å. The polaron is bound by 0.61 meV, and its mass is 0.34. None of these numbers for the electrons counts as a value, since in r²SCAN another valley at a point near k = (0.4, 0, −0.1), or a flat stretch of the band, lies within 0.05 eV of their edge, and the model leaves that out.", "Holes, at a point near k = (0.36, 0, 0.32): the conductivity mass is 0.70, and α uses ⟨√m⟩² = 0.85. Summed over the polar modes, α is 0.04, and with a mean phonon of 25 meV the length √(ħ/2mω) is 13.5 Å. The polaron is bound by 0.90 meV, and its mass is 0.71. With the band's anisotropy, the coupling is taken to add to the polaron's mass as α = 0.05 would in a round band. By direction and band, the masses run from about 0.37 to 3.4 or more, so one mass stands for them only roughly. None of these numbers for the holes counts as a value, since in r²SCAN another valley at a point near k = (0.16, 0.19, −0.49), or a flat stretch of the band, lies within 0.05 eV of their edge, and the model leaves that out.", "With so narrow a calculated gap, ε∞ and a light band's mass can be far off, and the polarons' values with them."]}, "run_times": {"this_property": ["r²SCAN DFPT Γ-point phonons, permittivity and Born charges with their ground state (8 atoms, 144 k-points, further k-points of its own for the field's response): 61 s on 16 vCPUs (AMD EPYC).", "r²SCAN single point with band energies, 2 runs (8 atoms, 60 k-points): 9 s (bands at 392 k-points) and 9 s (bands at 196 k-points) on 16 vCPUs (AMD EPYC).", "r²SCAN single point with band energies, 3 runs (8 atoms, 60 k-points): from 6 s (bands at 10 k-points) to 8 s (bands at 30 k-points) on 4 vCPUs (AMD EPYC), summing to 21 s.", "Together these used 22 vCPU-minutes."]}}